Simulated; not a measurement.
{"formula": "LiCu2VSe4", "space_group": "P-42m", "property": "refractive index and optical absorption", "method": {"name": "r²SCAN by independent particles, moved to HSE06's gap, without excitons, local fields, phonons or spin–orbit coupling", "program": "dft", "known_error": "In our tests on 54 crystals with direct gaps over 1.2 eV, it missed the refractive index measured below the gap by 3% on average, while Abbe numbers were about a quarter too high, and absorption near the edge was often only half the measured."}, "notes": ["The onsets share the error of HSE06's gap. In our tests on nine compounds of Cu with an early transition metal, HSE06 was usually too wide, by 0.3 eV on average, and in two such oxides of Ag it was within 0.25.", "The remaining notes are on the crystal's structure and ground state.", "r²SCAN puts Cu's and Ag's filled d levels too high, so such a compound's gap is typically 0.6 to 1.1 eV too narrow, and can close."], "caution": "Some of these results are doubtful; see the notes after them.", "values": {"refractive_index_at_long_wavelengths": 2.55, "electronic_permittivity": 6.48, "refractive_index_at_589_nm": 2.97, "refractive_index_at_589_nm_by_polarisation": {"across c": 3.12, "along c": 2.65}, "birefringence_at_long_wavelengths": 0.29, "birefringence_at_589_nm": 0.468, "abbe_number": null, "onset_of_direct_absorption_at_1_per_μm_eV": 2.4, "onset_above_band_gap_eV": 0.78, "onset_of_direct_absorption_at_10_per_μm_eV": 2.5, "direct_absorption_at_589_nm_per_μm": 0.037, "efficiency_of_an_ideal_solar_cell_0.5_μm_thick_by_direct_absorption_percent": 9.8}, "structure": {"cell": {"a": 5.553, "c": 6.183}, "sites": [["Li", "1a", 0, 0, 0], ["Cu", "2f", 0.5, 0, 0.5], ["V", "1c", 0, 0, 0.5], ["Se", "4n", 0.2398, 0.2398, 0.279]], "relaxed_in": "r²SCAN", "starting_structure": "a calculated one, made by putting other elements into a structure from the Materials Project or the Crystallography Open Database and relaxing it with the learned potential PET-OMat"}, "ground_state": {"method": "r²SCAN", "program": "dft", "energy_above_hull_meV_per_atom": 3, "magnetic_order": "none"}, "notes_on_the_results": {"notes": ["Every transition is moved up by 0.79 eV, which makes the least direct gap 1.80 eV, as in HSE06. The band gap in HSE06 is 1.61 eV, and without phonons nothing is absorbed between the two.", "The transition across r²SCAN's least direct gap, at M, is forbidden or nearly so: its Kane energy 2|p|²/m is under 0.01 eV. No transition at that point up to 3.0 eV higher has a mean Kane energy of 1 eV.", "Direct absorption that is under 1 per μm, but can still matter in a thick piece, begins at the least direct gap of 1.80 eV.", "The polarisations' onsets lie close together: their spread, from where one reaches 1 per μm to where all do, is 0.03 eV.", "Up to 9 eV, the mean ε₂, smoothed by 0.1 eV, has 5 peaks, of which the lowest in energy and the most prominent are 7.5 at 2.7 eV, 7.0 at 3.3 eV, 7.2 at 3.9 eV and 6.4 at 5.8 eV.", "Light of 589 nm lies above the direct gap, so the index there is the real part of a complex one, which we haven't tested and which can change fast with the wavelength. The mean index rises by 0.8130 from 656 to 486 nm, for an Abbe number of 2.4, which doesn't count, since the crystal absorbs at or near those wavelengths.", "Sunlight (AM1.5G) offers 25.1 mA/cm² above the band gap of 1.61 eV, of which a film 500 nm thick on a mirror, with no reflection at its front, absorbs 8.3 by direct transitions. With only the radiative loss of a perfect absorber with that gap, a film's efficiency would be 9.8%."]}, "run_times": {"this_property": ["HSE06 single point with band energies (8 atoms, 5×5×5 k-mesh, bands at 5 k-points): 69 s on 16 vCPUs (Intel Xeon).", "r²SCAN single point with independent-particle optics (8 atoms, 192 k-points, 48-point k-mesh for the optics, 100 bands, k·p interpolation between the k-points): 63 s on 4 vCPUs (Intel Xeon).", "r²SCAN single point with independent-particle optics (8 atoms, 192 k-points, 1 k-point for the optics, 18 empty bands): 37 s on 4 vCPUs (Intel Xeon).", "Together these used 25 vCPU-minutes."]}}